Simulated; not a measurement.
{"formula": "MgPuF5", "space_group": "C2/c", "property": "relaxed structure and formation energy", "method": {"name": "r²SCAN", "program": "dft", "known_error": "On compounds of Pa to Cm in our tests, with or without rVV10, it missed over 50 measured formation enthalpies by 0.07 to 0.08 eV per atom and 147 volumes by 2.2% on average."}, "notes": ["A learned potential took the relaxation's first steps, and DFT finished it. No distortion of lower symmetry was looked for, except any that an order of spins or orbitals brings, so the crystal may be unstable against one.", "The values with spin–orbit coupling rest on a further run, with no atom moved and the spins started along c. All the others leave it out. With Pa to Cm we haven't tested the coupling's effect on the formation energy against measurement, and it can differ much between functionals and between programs.", "The hull is built from a list of measured and predicted phases of these elements, in the same method. Most of those were relaxed by a learned potential and then loosely by DFT, which in a few left the potential's cell as it was.", "In our tests the cohesive energies of Th to Cm missed by up to 1 eV per atom.", "The density takes Pu's mass number as 244.", "A label such as F1 counts that element's sites, in the structure's order.", "The formation energy is relative to hcp Mg, distorted δ-Pu (not its usual form, antiferromagnetic in r²SCAN, unlike the real metal) and F₂ molecules.", "Our list of phases has no other structure of this formula, so none was compared.", "A partly filled 5f shell has several states in r²SCAN, and a calculation can end in one that is up to 0.1 eV per atom above the lowest, with another gap and another ranking of the magnetic orders.", "The moments on plutonium are the spins alone, without the orbital moment, which opposes the spin and is usually as large or larger. The real moments on plutonium, and their order, may be quite different, or they may vanish. With five 5f electrons plutonium's real moment is about 1 μB at most, and with six it is zero, so a larger spin here doesn't mean a larger real moment.", "Plutonium has no stable isotope, so this crystal is radioactive.", "With spin–orbit coupling a gap in r²SCAN is usually too narrow, so it needn't be nearer the real one than the gap without.", "r²SCAN can choose the wrong magnetic order, or give one to a crystal that really has none."], "structure": {"cell": {"a": 9.215, "b": 6.605, "c": 7.802, "beta": 115.57}, "sites": [["Mg", "4a", 0, 0, 0], ["Pu", "4e", 0, 0.447, 0.25], ["F", "4e", 0, 0.0813, 0.25], ["F", "8f", 0.0144, 0.3004, 0.9726], ["F", "8f", 0.2328, 0.0264, 0.6227]], "relaxed_in": "r²SCAN", "before_relaxation": {"source": "a calculated one from the Alexandria database", "space_group": "C2/c", "cell": {"a": 9.255, "b": 6.699, "c": 7.842, "beta": 115.23}, "sites": [["Mg", "4a", 0, 0, 0], ["Pu", "4e", 0, 0.4488, 0.25], ["F", "4e", 0, 0.0845, 0.25], ["F", "8f", 0.0115, 0.3011, 0.9704], ["F", "8f", 0.2351, 0.0233, 0.622]]}}, "values": {"formation_energy_eV_per_atom": -3.947, "energy_above_hull_meV_per_atom": 93, "cohesive_energy_eV_per_atom": 5.28, "band_gap_eV": 1.21, "gap_is_direct": true, "least_direct_gap_eV": 1.21, "density_g_per_cm3": 5.63, "volume_Å3_per_atom": 15.3, "magnetic_order": "antiferromagnetic", "kind_of_order_is_decided_in_this_method": true, "net_moment_μB_per_formula_unit": 0.0, "formation_energy_with_spin_orbit_eV_per_atom": -3.925, "band_gap_with_spin_orbit_eV": 1.0, "dimensions_of_bonding": 3, "is_polar": false, "nearest_neighbours_Å": {"Mg–F": 1.94, "Pu–F": 2.23}, "neighbours": {"Mg": "6 F (2 at 1.94, 2 at 2.01 and 2 at 2.02 Å) [MgF₆ octahedron, angles 82 to 98°]", "Pu": "7 F at 2.23 to 2.43 Å [distorted PuF₇ pentagonal bipyramid]", "F1": "2 Mg at 2.02 Å (149° apart) and 1 Pu at 2.41 Å", "F2": "1 Mg at 2.01 Å and 2 Pu at 2.37 and 2.43 Å", "F3": "1 Mg at 1.94 Å and 1 Pu at 2.23 Å"}, "shortest_distances_of_other_pairs_Å": {"Mg–Pu": 3.54, "Mg–Mg": 3.9, "Pu–Pu": 3.96}, "lowest_mixture_of_other_formulas": [{"formula": "PuF3", "space_group": "P6_3cm", "share_of_atoms": 0.571, "formation_energy_eV_per_atom": -4.194, "structure_is_by_analogy": true}, {"formula": "MgF2", "space_group": "P4_2/mnm", "share_of_atoms": 0.429, "formation_energy_eV_per_atom": -3.835, "structure_is_from": "the Materials Project"}], "energy_above_that_mixture_meV_per_atom": 93}, "notes_on_the_results": {"notes": ["The lowest orders that were compared lie within 1 meV per magnetic atom of each other, so in this method the crystal would order only below about 10 K, if at all, unless other pairs of spins couple more strongly.", "Through its 6 F, Mg shares edges with 2 Pu, and corners with 2 Mg (Mg–F–Mg 149°) and 4 Pu. Through its 7 F, Pu shares edges with 2 Mg and 2 Pu, and corners with 4 Mg.", "The band gap is direct, at the zone-boundary point k = (0.5, 0.5, 0). The valence bands are as high at Γ, to within 0.01 eV. r²SCAN puts the filled 5f levels of plutonium too high and the empty ones too low, so the real gap may be much wider than r²SCAN's, as it was by 1.5 to 2 eV in our tests of three dioxides. Here k is in the reciprocal axes of the conventional cell."]}, "run_times": {"relaxation_and_ground_state": ["The learned potential PET-OMat, first guess at the structure, which DFT may not use (14 atoms): 15 s on 4 vCPUs (Intel Xeon).", "r²SCAN single point, 8 runs (spin-polarised): from 22 s (14 atoms, 32 k-points, light settings) to 63 s (28 atoms, 16 k-points, light settings) on 4 vCPUs (Intel Xeon), summing to 4.5 min.", "r²SCAN single point, 8 runs (spin-polarised): from 11 s (28 atoms, 24 k-points, light settings) to 58 s (14 atoms, 196 k-points) on 16 vCPUs, summing to 3.1 min.", "r²SCAN relaxation (14 atoms, 48 k-points, spin-polarised, 6 steps): 33 s on 16 vCPUs (Intel Xeon).", "r²SCAN single point with band energies, 2 runs (14 atoms, 196 k-points, spin-polarised): 57 s (bands at 28 k-points) and 79 s (bands at 107 k-points) on 16 vCPUs (Intel Xeon).", "r²SCAN single point with band energies (14 atoms, 32 k-points, bands at 12 k-points, spin-polarised): 62 s on 4 vCPUs (Intel Xeon).", "r²SCAN+SOC single point with band energies, 2 runs (14 atoms, 32 k-points): 1.9 min (bands at 12 k-points) and 7.7 min (with a search for the band edges over many further k-points) on 16 vCPUs (Intel Xeon).", "Together these used 4.5 vCPU-hours."]}}